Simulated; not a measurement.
{"series": "Capture at the levels of Ag_Zn–N_O in wurtzite ZnO", "what_changes": "the charge", "about": "These values are gathered from the members' own records, and the series may have further members that aren't given here. A pair of members is compared in the methods that have both. The methods disagree on it if two put it in opposite orders, each by more than any stated margin, and it's otherwise too close to tell if one is within that margin. Signs are counted likewise. A percentage is null where the mean size is within the margin. Agreement between methods doesn't show that they're right.", "quantities": [{"quantity": "the level above the valence band, in eV", "methods_and_checks": ["DFT, in supercells of 120 to 224 sites, with the screened hybrid HSE06, r²SCAN with 1/ε∞ of exact exchange (DD-r²SCAN), the middle-range hybrid HISS and plain r²SCAN. Each has its own band edges and its own curves, along the line between the two charges' minima. A small v is a vacancy. HSE06's levels passed their lab check, missing 55 measured ones, mostly in Si, Ge and GaN, by 0.13 eV on average (10% of the gap), while HISS's and r²SCAN's failed it. HSE06's differences within a host missed by 0.14 eV, nearly their own mean size, its only three in oxides were about 0.4 eV too shallow, and no gate oxide or silicon nitride was checked."], "members": [{"member": "(+3/+2)", "note": "Its own record has further notes. In Ag_Zn–N_O(+3), N has left its site. It's outside the gap in r²SCAN.", "HSE06": 0.27, "DD-r²SCAN": 0.55, "HISS": 0.5, "r²SCAN": -0.44}, {"member": "(+2/+1)", "note": "+1 is never the stable charge.", "HSE06": 1.3, "DD-r²SCAN": 1.82, "HISS": 1.99}, {"member": "(0/-1)", "HSE06": 1.28, "DD-r²SCAN": 1.68, "HISS": 1.66, "r²SCAN": 0.67}]}, {"quantity": "the mean of the two charges' relaxation energies, in eV", "methods_and_checks": ["DFT, in supercells of 120 to 224 sites, with the screened hybrid HSE06, r²SCAN with 1/ε∞ of exact exchange (DD-r²SCAN), the middle-range hybrid HISS and plain r²SCAN. Each has its own band edges and its own curves, along the line between the two charges' minima. A small v is a vacancy. These missed their lab check: 20 in HSE06, mostly in GaN, were too large by 0.17 eV on average (53% of their mean), as an offset and not a factor, though changes within a host were good to 28%."], "members": [{"member": "(+3/+2)", "note": "Its own record has further notes. In Ag_Zn–N_O(+3), N has left its site. r²SCAN's rests on an extended curve.", "HSE06": 1.04, "DD-r²SCAN": 1.09, "HISS": 1.19, "r²SCAN": 0.73}, {"member": "(+2/+1)", "note": "+1 is never the stable charge.", "HSE06": 0.96, "DD-r²SCAN": 1.01, "HISS": 1.06, "r²SCAN": 0.79}, {"member": "(0/-1)", "HSE06": 0.65, "DD-r²SCAN": 0.75, "HISS": 0.89, "r²SCAN": 0.43}], "agreement": {"margin": 0.03, "all methods": {"on_each_member's_sign": {"disagree": 0}}, "DD-r²SCAN against HSE06": {"on_each_member's_sign": {"disagree": 0}, "on_each_pair's_order": {"disagree": 0}, "mean_difference": 0.0667, "mean_absolute_difference_as_percent_of_the_mean_size": 7.5, "mean_absolute_difference_in_changes_between_members_as_percent_of_their_mean_size": 12.8}, "HISS against HSE06": {"on_each_member's_sign": {"disagree": 0}, "on_each_pair's_order": {"disagree": 0}, "mean_difference": 0.163, "mean_absolute_difference_as_percent_of_the_mean_size": 18.5, "mean_absolute_difference_in_changes_between_members_as_percent_of_their_mean_size": 35.9}, "r²SCAN against HSE06": {"on_each_member's_sign": {"disagree": 0}, "mean_difference": -0.233, "mean_absolute_difference_as_percent_of_the_mean_size": 26.4, "mean_absolute_difference_in_changes_between_members_as_percent_of_their_mean_size": 35.9}}}, {"quantity": "the classical barrier to capturing an electron, in eV, where the level is in the gap and the curves give one under 2.5", "methods_and_checks": ["DFT, in supercells of 120 to 224 sites, with the screened hybrid HSE06, r²SCAN with 1/ε∞ of exact exchange (DD-r²SCAN), the middle-range hybrid HISS and plain r²SCAN. Each has its own band edges and its own curves, along the line between the two charges' minima. A small v is a vacancy. These missed their lab check: half of 16 in HSE06 were 0.12 to 2.3 eV where the measured activation energy is under 0.09, so a high one doesn't show that the real capture is slow."], "members": [{"member": "(+3/+2)", "note": "Its own record has further notes. In Ag_Zn–N_O(+3), N has left its site. HSE06's rests on an extended curve."}, {"member": "(+2/+1)", "note": "+1 is never the stable charge. HSE06's, DD-r²SCAN's, HISS's and r²SCAN's rest on an extended curve.", "HSE06": 0.02, "DD-r²SCAN": 0.09, "HISS": 0.06, "r²SCAN": 0.01}, {"member": "(0/-1)", "r²SCAN": 0.01}]}, {"quantity": "the classical barrier to capturing a hole, in eV, where the level is in the gap and the curves give one under 2.5", "methods_and_checks": ["DFT, in supercells of 120 to 224 sites, with the screened hybrid HSE06, r²SCAN with 1/ε∞ of exact exchange (DD-r²SCAN), the middle-range hybrid HISS and plain r²SCAN. Each has its own band edges and its own curves, along the line between the two charges' minima. A small v is a vacancy. These missed their lab check: half of 16 in HSE06 were 0.12 to 2.3 eV where the measured activation energy is under 0.09, so a high one doesn't show that the real capture is slow."], "members": [{"member": "(+3/+2)", "note": "Its own record has further notes. In Ag_Zn–N_O(+3), N has left its site.", "DD-r²SCAN": 0.05, "HISS": 0.09}, {"member": "(+2/+1)", "note": "+1 is never the stable charge.", "HSE06": 0.04}, {"member": "(0/-1)", "note": "HSE06's, DD-r²SCAN's, HISS's and r²SCAN's rest on an extended curve.", "r²SCAN": 0.05}]}]}